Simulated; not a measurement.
{"material": "amorphous Ge₀.₉Zr₀.₁O₂ on monolayer MoS₂", "family": "amorphous insulators on monolayer channels", "design": {"channel": "MoS2", "host": "Ge", "guest": "Zr", "share": 0.1, "nitrogen": 0}, "what": "one periodic stack of amorphous Ge₀.₉Zr₀.₁O₂ and monolayer MoS₂, with two interfaces", "formula": "Mo12Zr4Ge37H8O86S24", "method": "A stack is periodic, with one perfect trigonal prismatic sheet of 12 formula units between the two faces of a film of the insulator. The film was melted and quenched alone by the learned potential PET-MAD, with every mass set to 25 u, and four hydrogens on each face, which extra anions balance (two H₂O in an oxide). Restraints kept it within 21 Å, the anions apart, and each hydrogen on an anion near its face. That potential, with D3's dispersion, laid the sheet on the film and set the stack's height. Then r²SCAN+rVV10 relaxed its atoms for up to about eight steps at Γ, and r²SCAN at one other k-point lined up the sheet and the film's middle by the potentials at their atoms. The insulator's edges are medians over 6 cells of the glass alone, which PET-MAD quenched and r²SCAN relaxed. They are from PBE0 with 1/ε∞ of exact exchange, in one snapshot of PET-MAD's zero-point and 300 K vibrations. The sheet is cut from the 2H crystal, as r²SCAN+rVV10 relaxes that. Its edges are the free sheet's in HSE06, each moved as spin–orbit coupling moves r²SCAN's. The code is our DFT code, but for the crystal, the spin–orbit shifts and the glass's ε∞, which are VASP's.", "check_against_measurements": {"summary": "This method failed its check, against 20 barriers for holes by photoemission on MoS₂ and WS₂ of one or more layers. A change of insulator was 1.31 eV off (root mean square), where 0.5 was allowed and predicting no change gives 1.28. The values were 1.0 eV off, and the worst, one each of TiO₂ and ZnO, 2.5 eV. Three changes of channel on silica were 0.95 eV off, against 0.57. Six conduction edges by internal photoemission were from 0.4 eV too low to 1.4 eV too high. These figures are from before hydrogen was tethered to the anions in the melt. The channel's gap, which the barrier for electrons subtracts, is unchecked, as are the density, the permittivity and the bonds.", "properties": {}}, "caveats": ["The barriers rest on the dipoles of the film's faces, which the potential and the assumed amount of hydrogen set, and the standard errors leave that out. The potential feels no long-range field, and nothing keeps a film unpolarised. So a stack's barriers are for the film's middle, between faces whose own can differ by 2 eV. An insulator that is grown on a sheet may meet it quite differently, and its screening of the sheet's gap isn't included.", "A stack has a gap if r²SCAN gives it over 0.3 eV at its one k-point. The others are averaged in, and the mean is unsound if they are the majority.", "By our own rule, a cell is partly crystallised if its cations' strongest Bragg peak is over half a perfect crystal's. Glassy ones have 0.15 to 0.4 of it, and some lie between.", "The hybrid's gaps of these glasses can miss those of real films by about 2 eV either way. Silica's is 9.9 eV against a measured 8.9 (Afanas'ev and Stesmans, 2000).", "The quick quench leaves defects in some films, such as molecules of water, or silicon with under four anions."], "this_stack": {"electron_barrier_ev": 0.494, "hole_barrier_ev": 3.943, "r2scan_gap_at_one_k_point_ev": 1.616}, "mean_of_all_stacks": {"electron_barrier_ev": 1.04, "hole_barrier_ev": 3.397, "percent_with_a_gap": 100.0}, "partly_crystallised": false, "strongest_bragg_peak_of_the_cations": 0.237, "closest_pair_across_without_hydrogen": {"atoms": "S–O", "angstrom": 2.97}, "hydrogens_on_no_anion": 0, "oxygens_with_two_or_more_hydrogens": 0, "quench_ps": 14.4, "structure_from_learned_potential": {"lattice_angstrom": [[11.0, 0.0, 0.0], [-5.5, 9.526, 0.0], [0.0, 0.0, 27.957]], "sites_fractional": [["Mo", 0.1399, 0.6444, 0.0503], ["S", 0.8076, 0.3135, 0.9949], ["S", 0.8058, 0.3109, 0.1062], ["Mo", 0.3062, 0.9788, 0.0502], ["S", 0.9714, 0.6456, 0.996], ["S", 0.9737, 0.6459, 0.1062], ["Mo", 0.1402, 0.1464, 0.0508], ["S", 0.807, 0.8126, 0.9951], ["S", 0.8056, 0.8125, 0.1063], ["Mo", 0.3059, 0.4778, 0.0501], ["S", 0.974, 0.1462, 0.9951], ["S", 0.9728, 0.1458, 0.1063], ["Mo", 0.4724, 0.811, 0.0491], ["S", 0.1397, 0.4777, 0.9948], ["S", 0.1404, 0.4791, 0.106], ["Mo", 0.4714, 0.3112, 0.0512], ["S", 0.1391, 0.9795, 0.9951], ["S", 0.1408, 0.9798, 0.1063], ["Mo", 0.6392, 0.6444, 0.0504], ["S", 0.3062, 0.3115, 0.995], ["S", 0.306, 0.3131, 0.1066], ["Mo", 0.8063, 0.9791, 0.0504], ["S", 0.4732, 0.6438, 0.994], ["S", 0.4721, 0.6453, 0.105], ["Mo", 0.6395, 0.1458, 0.0498], ["S", 0.3051, 0.8114, 0.9942], ["S", 0.3069, 0.8116, 0.1053], ["Mo", 0.805, 0.4772, 0.0512], ["S", 0.4724, 0.1463, 0.9946], ["S", 0.4731, 0.1451, 0.1059], ["Mo", 0.9732, 0.8133, 0.0509], ["S", 0.6374, 0.4752, 0.9963], ["S", 0.6387, 0.4786, 0.1069], ["Mo", 0.9736, 0.3123, 0.0506], ["S", 0.6407, 0.9794, 0.9939], ["S", 0.6365, 0.9777, 0.1046], ["Ge", 0.1736, 0.2227, 0.5477], ["O", 0.8334, 0.9926, 0.786], ["Ge", 0.2307, 0.3892, 0.4459], ["Ge", 0.7697, 0.2532, 0.8244], ["O", 0.2836, 0.3659, 0.5814], ["Ge", 0.7262, 0.4578, 0.6318], ["O", 0.6305, 0.8756, 0.3615], ["O", 0.1023, 0.9653, 0.2972], ["O", 0.7287, 0.8831, 0.5384], ["O", 0.9959, 0.8588, 0.7921], ["O", 0.7557, 0.8807, 0.6408], ["O", 0.1912, 0.8953, 0.3771], ["O", 0.8379, 0.5195, 0.5817], ["Ge", 0.9551, 0.7876, 0.5039], ["Ge", 0.8337, 0.7855, 0.6621], ["O", 0.7172, 0.6309, 0.8142], ["O", 0.5398, 0.5807, 0.4673], ["O", 0.6088, 0.2345, 0.2399], ["O", 0.2149, 0.5054, 0.8139], ["O", 0.3515, 0.7296, 0.8622], ["O", 0.1357, 0.276, 0.7476], ["Ge", 0.0809, 0.782, 0.7622], ["O", 0.5023, 0.693, 0.2123], ["Ge", 0.286, 0.2957, 0.72], ["Ge", 0.5219, 0.4182, 0.4516], ["O", 0.062, 0.4262, 0.3063], ["Ge", 0.4129, 0.919, 0.5758], ["Ge", 0.7387, 0.354, 0.3841], ["O", 0.0846, 0.6294, 0.6351], ["O", 0.0993, 0.353, 0.4036], ["Ge", 0.4897, 0.0621, 0.2556], ["O", 0.5345, 0.814, 0.4726], ["Zr", 0.6623, 0.9978, 0.4236], ["Ge", 0.6144, 0.5825, 0.7623], ["O", 0.7331, 0.8481, 0.8772], ["Ge", 0.079, 0.4726, 0.3678], ["Ge", 0.9937, 0.6771, 0.5948], ["O", 0.922, 0.4705, 0.3817], ["O", 0.2695, 0.5406, 0.4789], ["O", 0.5256, 0.6566, 0.5877], ["O", 0.3646, 0.3668, 0.4194], ["O", 0.7965, 0.3713, 0.8704], ["Zr", 0.3981, 0.77, 0.3372], ["O", 0.4424, 0.5394, 0.7737], ["Ge", 0.3502, 0.7182, 0.4899], ["O", 0.3736, 0.2468, 0.7631], ["O", 0.1489, 0.2546, 0.4877], ["Zr", 0.4561, 0.4681, 0.6195], ["Ge", 0.761, 0.8633, 0.3288], ["O", 0.113, 0.6829, 0.8027], ["Ge", 0.4493, 0.5529, 0.2554], ["Ge", 0.8896, 0.0417, 0.5168], ["Ge", 0.1862, 0.7099, 0.86], ["Ge", 0.3815, 0.1366, 0.5097], ["O", 0.8132, 0.521, 0.2486], ["O", 0.3374, 0.0785, 0.4501], ["O", 0.8383, 0.7786, 0.3579], ["O", 0.243, 0.1077, 0.5474], ["O", 0.0448, 0.0394, 0.3939], ["O", 0.89, 0.0389, 0.3168], ["O", 0.3853, 0.9814, 0.2054], ["O", 0.6555, 0.355, 0.3309], ["O", 0.8094, 0.097, 0.476], ["O", 0.7276, 0.7377, 0.7287], ["Ge", 0.8812, 0.8858, 0.7565], ["Ge", 0.4037, 0.6284, 0.8238], ["O", 0.568, 0.9457, 0.6031], ["Ge", 0.0601, 0.0743, 0.3318], ["O", 0.2352, 0.6326, 0.3751], ["Ge", 0.9235, 0.8664, 0.4114], ["O", 0.1955, 0.8591, 0.8873], ["O", 0.3839, 0.4465, 0.6844], ["Ge", 0.6248, 0.857, 0.2359], ["Ge", 0.6347, 0.8337, 0.596], ["Ge", 0.9909, 0.5412, 0.6878], ["O", 0.6683, 0.4255, 0.4247], ["O", 0.4819, 0.5781, 0.8712], ["O", 0.0012, 0.2289, 0.2318], ["O", 0.7753, 0.6833, 0.514], ["O", 0.922, 0.3141, 0.7899], ["O", 0.7682, 0.8586, 0.4386], ["O", 0.619, 0.2276, 0.7945], ["O", 0.7471, 0.9879, 0.1993], ["O", 0.1759, 0.2457, 0.3148], ["O", 0.0638, 0.7507, 0.5385], ["O", 0.4881, 0.3188, 0.5043], ["Ge", 0.6652, 0.6659, 0.8697], ["Ge", 0.5419, 0.272, 0.7491], ["O", 0.4518, 0.9237, 0.3966], ["O", 0.5332, 0.4534, 0.2573], ["O", 0.4344, 0.6283, 0.3087], ["O", 0.5477, 0.9373, 0.273], ["O", 0.9935, 0.141, 0.5649], ["O", 0.9624, 0.8049, 0.6192], ["O", 0.0567, 0.5701, 0.8947], ["Ge", 0.6657, 0.7447, 0.4878], ["O", 0.3118, 0.9391, 0.6182], ["O", 0.5497, 0.7968, 0.8001], ["O", 0.2633, 0.7996, 0.2951], ["O", 0.703, 0.1839, 0.3992], ["O", 0.3412, 0.75, 0.5506], ["O", 0.9817, 0.7686, 0.4424], ["Ge", 0.3053, 0.9218, 0.424], ["O", 0.2507, 0.7854, 0.4643], ["O", 0.96, 0.6593, 0.7208], ["O", 0.7028, 0.6033, 0.6488], ["O", 0.2424, 0.1647, 0.6759], ["Ge", 0.1299, 0.3374, 0.2738], ["O", 0.5523, 0.3511, 0.6162], ["O", 0.2299, 0.8979, 0.7309], ["O", 0.9609, 0.9204, 0.7002], ["O", 0.5094, 0.1594, 0.7008], ["Ge", 0.0962, 0.4019, 0.7698], ["O", 0.7113, 0.0863, 0.85], ["O", 0.2756, 0.4378, 0.2374], ["O", 0.0962, 0.4914, 0.7172], ["O", 0.7045, 0.788, 0.2734], ["O", 0.6367, 0.4516, 0.7347], ["Zr", 0.3149, 0.0348, 0.6792], ["O", 0.7477, 0.6081, 0.9096], ["O", 0.4005, 0.0784, 0.3053], ["O", 0.9879, 0.9628, 0.497], ["O", 0.4646, 0.0461, 0.5299], ["Ge", 0.6961, 0.9302, 0.8291], ["Ge", 0.233, 0.9311, 0.3165], ["Ge", 0.6507, 0.3934, 0.2708], ["O", 0.8182, 0.409, 0.6719], ["H", 0.3231, 0.8831, 0.2123], ["H", 0.8851, 0.5004, 0.2585], ["H", 0.0433, 0.2487, 0.2002], ["H", 0.8246, 0.0619, 0.2177], ["H", 0.7508, 0.5294, 0.8949], ["H", 0.0289, 0.6104, 0.9203], ["H", 0.2873, 0.9399, 0.883], ["H", 0.8972, 0.4361, 0.8761]]}, "structure_after_r2scan": {"lattice_angstrom": [[11.0, 0.0, 0.0], [-5.5, 9.526, 0.0], [0.0, 0.0, 27.957]], "sites_fractional": [["Mo", 0.09, 0.6045, 0.0511], ["S", 0.7565, 0.2716, 0.9947], ["S", 0.756, 0.2706, 0.1067], ["Mo", 0.2563, 0.9381, 0.0505], ["S", 0.9234, 0.6051, 0.9957], ["S", 0.923, 0.6046, 0.1068], ["Mo", 0.09, 0.1047, 0.0505], ["S", 0.7566, 0.773, 0.9955], ["S", 0.7559, 0.7716, 0.107], ["Mo", 0.2564, 0.4378, 0.0503], ["S", 0.9226, 0.1045, 0.9948], ["S", 0.9246, 0.1058, 0.1063], ["Mo", 0.4227, 0.7706, 0.0503], ["S", 0.0895, 0.4381, 0.9948], ["S", 0.0903, 0.4377, 0.1067], ["Mo", 0.4229, 0.2715, 0.0505], ["S", 0.0892, 0.9376, 0.9947], ["S", 0.0905, 0.9388, 0.1067], ["Mo", 0.5898, 0.6047, 0.0508], ["S", 0.2563, 0.2712, 0.9945], ["S", 0.2563, 0.2716, 0.1064], ["Mo", 0.7561, 0.9384, 0.0511], ["S", 0.4236, 0.6044, 0.9943], ["S", 0.4221, 0.6036, 0.106], ["Mo", 0.5895, 0.1046, 0.0504], ["S", 0.2559, 0.7707, 0.9948], ["S", 0.257, 0.7717, 0.1066], ["Mo", 0.756, 0.4375, 0.0509], ["S", 0.4228, 0.1046, 0.9944], ["S", 0.4233, 0.1057, 0.1059], ["Mo", 0.9231, 0.772, 0.0511], ["S", 0.5892, 0.4373, 0.9952], ["S", 0.5893, 0.4378, 0.1068], ["Mo", 0.9232, 0.2717, 0.0507], ["S", 0.59, 0.9377, 0.9946], ["S", 0.5872, 0.9367, 0.1061], ["Ge", 0.1901, 0.235, 0.5476], ["O", 0.8427, 0.9999, 0.7873], ["Ge", 0.247, 0.3997, 0.4454], ["Ge", 0.7834, 0.2631, 0.8237], ["O", 0.3018, 0.3795, 0.5802], ["Ge", 0.7418, 0.4711, 0.632], ["O", 0.645, 0.8875, 0.3612], ["O", 0.1141, 0.9743, 0.2984], ["O", 0.7441, 0.8988, 0.5384], ["O", 0.0092, 0.8683, 0.793], ["O", 0.7698, 0.8933, 0.6409], ["O", 0.2022, 0.9028, 0.3779], ["O", 0.8542, 0.5349, 0.5822], ["Ge", 0.9683, 0.7993, 0.505], ["Ge", 0.8465, 0.7979, 0.6639], ["O", 0.7301, 0.6458, 0.8139], ["O", 0.5555, 0.5911, 0.468], ["O", 0.6204, 0.2409, 0.2417], ["O", 0.2253, 0.5113, 0.814], ["O", 0.3606, 0.7338, 0.8644], ["O", 0.1487, 0.2869, 0.7458], ["Ge", 0.0983, 0.7975, 0.7624], ["O", 0.5163, 0.7012, 0.2122], ["Ge", 0.3005, 0.3092, 0.7188], ["Ge", 0.5374, 0.4292, 0.4515], ["O", 0.0742, 0.4312, 0.3066], ["Ge", 0.4241, 0.9278, 0.5758], ["Ge", 0.7527, 0.3637, 0.3843], ["O", 0.101, 0.6436, 0.6358], ["O", 0.114, 0.3612, 0.4036], ["Ge", 0.4993, 0.0681, 0.2566], ["O", 0.5468, 0.8229, 0.4735], ["Zr", 0.6759, 0.0074, 0.4235], ["Ge", 0.6255, 0.5936, 0.7624], ["O", 0.7411, 0.8546, 0.8777], ["Ge", 0.0925, 0.48, 0.3676], ["Ge", 0.0095, 0.6923, 0.5962], ["O", 0.9359, 0.4781, 0.3817], ["O", 0.2827, 0.5494, 0.4789], ["O", 0.5439, 0.6697, 0.5842], ["O", 0.3824, 0.3812, 0.4182], ["O", 0.8113, 0.3831, 0.8688], ["Zr", 0.4121, 0.7798, 0.3373], ["O", 0.4533, 0.5505, 0.7728], ["Ge", 0.3624, 0.727, 0.4901], ["O", 0.3878, 0.2575, 0.7608], ["O", 0.1693, 0.2644, 0.487], ["Zr", 0.4742, 0.4827, 0.6189], ["Ge", 0.7757, 0.8762, 0.3283], ["O", 0.1399, 0.7012, 0.8008], ["Ge", 0.4645, 0.5631, 0.2555], ["Ge", 0.905, 0.0546, 0.5163], ["Ge", 0.2021, 0.7286, 0.8602], ["Ge", 0.3943, 0.146, 0.5097], ["O", 0.825, 0.5291, 0.2496], ["O", 0.35, 0.0871, 0.4502], ["O", 0.8507, 0.7896, 0.3579], ["O", 0.2572, 0.1182, 0.5478], ["O", 0.0584, 0.049, 0.3951], ["O", 0.9055, 0.0532, 0.3189], ["O", 0.3907, 0.9909, 0.2073], ["O", 0.6665, 0.3627, 0.332], ["O", 0.8244, 0.1085, 0.4752], ["O", 0.741, 0.7487, 0.7284], ["Ge", 0.8931, 0.8951, 0.7582], ["Ge", 0.4128, 0.6367, 0.8243], ["O", 0.5797, 0.9551, 0.6025], ["Ge", 0.0751, 0.0857, 0.333], ["O", 0.2492, 0.6393, 0.375], ["Ge", 0.9351, 0.8754, 0.4117], ["O", 0.2187, 0.8855, 0.8825], ["O", 0.4004, 0.4608, 0.6832], ["Ge", 0.6362, 0.8673, 0.2348], ["Ge", 0.65, 0.8461, 0.596], ["Ge", 0.0066, 0.5546, 0.6885], ["O", 0.6842, 0.436, 0.4254], ["O", 0.4906, 0.5828, 0.8701], ["O", 0.0162, 0.238, 0.2314], ["O", 0.7888, 0.6967, 0.5155], ["O", 0.9325, 0.3223, 0.7874], ["O", 0.7805, 0.868, 0.439], ["O", 0.6335, 0.238, 0.7928], ["O", 0.7481, 0.0031, 0.1978], ["O", 0.1919, 0.2559, 0.3153], ["O", 0.0793, 0.7664, 0.5397], ["O", 0.5014, 0.328, 0.5038], ["Ge", 0.6738, 0.6723, 0.8703], ["Ge", 0.5576, 0.2846, 0.7479], ["O", 0.4643, 0.9311, 0.3974], ["O", 0.5479, 0.4641, 0.2602], ["O", 0.4523, 0.6408, 0.3088], ["O", 0.5555, 0.9417, 0.2734], ["O", 0.0097, 0.1571, 0.5637], ["O", 0.9758, 0.8181, 0.6207], ["O", 0.0618, 0.5922, 0.8926], ["Ge", 0.6782, 0.7561, 0.4891], ["O", 0.3223, 0.9488, 0.6174], ["O", 0.5571, 0.8063, 0.8007], ["O", 0.2734, 0.8055, 0.2964], ["O", 0.7154, 0.1932, 0.3996], ["O", 0.3516, 0.7586, 0.5507], ["O", 0.9916, 0.777, 0.4434], ["Ge", 0.3175, 0.9299, 0.4243], ["O", 0.2619, 0.793, 0.4645], ["O", 0.9769, 0.6743, 0.7208], ["O", 0.7166, 0.6161, 0.6484], ["O", 0.2578, 0.1805, 0.6736], ["Ge", 0.1442, 0.3451, 0.2736], ["O", 0.568, 0.3642, 0.6153], ["O", 0.2438, 0.9173, 0.7303], ["O", 0.9732, 0.9346, 0.7017], ["O", 0.5258, 0.1751, 0.6985], ["Ge", 0.1086, 0.411, 0.7694], ["O", 0.7211, 0.0959, 0.8494], ["O", 0.2909, 0.4476, 0.2383], ["O", 0.1125, 0.504, 0.7169], ["O", 0.7239, 0.8062, 0.2721], ["O", 0.6507, 0.4647, 0.7342], ["Zr", 0.3302, 0.0506, 0.6781], ["O", 0.7507, 0.6093, 0.9103], ["O", 0.4123, 0.0842, 0.3072], ["O", 0.0023, 0.9746, 0.4972], ["O", 0.4771, 0.0548, 0.5296], ["Ge", 0.7045, 0.9374, 0.83], ["Ge", 0.2435, 0.9376, 0.3171], ["Ge", 0.6633, 0.4007, 0.2716], ["O", 0.8334, 0.4236, 0.6726], ["H", 0.3342, 0.8902, 0.2108], ["H", 0.893, 0.4981, 0.2503], ["H", 0.0582, 0.2578, 0.1998], ["H", 0.8324, 0.0717, 0.2149], ["H", 0.7531, 0.53, 0.8958], ["H", 0.0321, 0.6327, 0.9176], ["H", 0.3152, 0.9529, 0.8897], ["H", 0.9117, 0.4532, 0.874]]}, "definitions": "The barrier for holes is the channel's valence edge less the insulator's, and that for electrons is the insulator's conduction edge less the channel's. By our own rule, the glass's valence edge passes over one filled level for every 20 anions, which in oxides usually puts it 0.2 to 0.7 eV under the highest, and with nitrogen can put it further. Its conduction edge passes over up to as many empty levels that are spread over fewer than ten atoms.", "run_times": ["r²SCAN and HSE06 on the channel in our DFT code, 2 runs (3 to 12 atoms): 8 to 30 s each on 16 vCPUs (AMD EPYC, Intel Xeon).", "melt, quench and vibrations of the glass with PET-MAD, 6 runs (114 atoms): 2,086 to 2,244 s each on 4 vCPUs (AMD EPYC).", "r²SCAN relaxation of the glass in our DFT code, 6 runs (114 atoms): 181 to 609 s each on 16 vCPUs (AMD EPYC, Intel Xeon).", "levels of the glass in our DFT code, once with HSE06 and twice with dielectric-dependent PBE0, 6 runs (114 atoms): 412 to 1,887 s each on 16 vCPUs (AMD EPYC, Intel Xeon).", "melt and quench of the film with PET-MAD, 16 runs (135 atoms): 2,010 to 2,545 s each on 4 vCPUs (AMD EPYC).", "relaxation of the sheet on the film with PET-MAD and D3, 16 runs (171 atoms): 427 to 682 s each on 4 vCPUs (AMD EPYC).", "r²SCAN+rVV10 relaxation of the stack in our DFT code, 16 runs (171 atoms): 68 to 166 s each on 16 vCPUs (AMD EPYC, Intel Xeon)."]}